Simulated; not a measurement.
{"formula": "V3N2", "space_group": "R-3c", "property": "plasma frequency and Fermi velocity", "method": {"name": "r²SCAN", "program": "The DFT code and BoltzTraP2 26.3.1", "known_error": "In our tests on 28 metals, its plasma frequencies missed the measured ones by 13% in the median and were mostly too high, most of all in the magnets Fe and FeSn, at 1.7 and 2.6 times the measured."}, "notes": ["BoltzTraP2 interpolated the bands from 627 irreducible k-points. The sums over the Fermi surface are at 300 K, without spin–orbit coupling. The plasma frequency is Drude's, unscreened. All electrons are taken to have one mean free path λ, which isn't calculated. Correlations that make electrons heavier are left out."], "structure": {"cell": {"a": 4.858, "c": 14.26}, "sites": [["V", "18e", 0.3228, 0, 0.25], ["N", "12c", 0, 0, 0.1584]], "relaxed_in": "r²SCAN", "starting_structure": "a calculated one, made by putting other elements into a structure from the Materials Project or the Crystallography Open Database and relaxing it with the learned potential PET-OMat"}, "values": {"plasma_frequency_eV": 3.41, "rms_fermi_velocity_1e5_m_per_s": 2.44, "resistivity_times_mean_free_path_1e-16_ohm_m2": 11.2, "lowest_plasma_frequency_eV": 3.36, "highest_plasma_frequency_eV": 3.5, "resistivity_times_mean_free_path_along_best_axis_1e-16_ohm_m2": 10.6, "resistivity_times_mean_free_path_along_worst_axis_1e-16_ohm_m2": 11.5}, "ground_state": {"method": "r²SCAN", "program": "dft", "energy_above_hull_meV_per_atom": 47, "magnetic_order": "none"}, "notes_on_the_results": {"notes": ["The plasma frequency is 3.36 eV in the ab plane and 3.50 along c, with a root mean square of 3.41.", "The resistivity times λ is 11.5 × 10⁻¹⁶ Ω m² in the ab plane and 10.6 along c, with a harmonic mean of 11.2."]}, "run_times": {"this_property": ["r²SCAN single point with band energies (10 atoms, 448 k-points, bands at 94 k-points): 8 s on 4 vCPUs (AMD EPYC).", "r²SCAN single point with band energies, 4 runs (10 atoms, 448 k-points): from 4 s (bands at 264 k-points) to 11 s (bands at 627 k-points) on 16 vCPUs (AMD EPYC), summing to 32 s.", "BoltzTraP2, band interpolation and Boltzmann transport, 3 runs (10 atoms, 7 bands): from 4 s (94 irreducible k-points) to 6 s (627 irreducible k-points) on 4 vCPUs (AMD EPYC), summing to 14 s.", "Together these used 10 vCPU-minutes."]}}